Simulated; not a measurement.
{"formula": "K5LiBi2", "space_group": "P6_3/mmc", "property": "refractive index and optical absorption", "method": {"name": "r²SCAN with spin–orbit coupling, by independent particles, with the shift that would give HSE06's gap without the coupling, and without excitons, local fields or phonons", "program": "dft"}, "notes": ["Optical spectrum by independent particles, in the DFT code with r²SCAN and spin–orbit coupling, on the structure that r²SCAN+rVV10 relaxed, without excitons, local fields or phonons. Each transition is smeared by 0.1 eV, which limits how well an onset is placed.", "The remaining notes are on the crystal's structure and ground state.", "The ground state's two gaps alone don't show whether spin–orbit coupling has inverted the bands.", "Without spin–orbit coupling, the gap in r²SCAN+rVV10 of a compound of Pb, Bi or Po can be far wider than the real one, as it is in PbTe and Bi₂Te₃.", "With spin–orbit coupling a gap in r²SCAN+rVV10 is usually too narrow, unless the bands are inverted, so it needn't be nearer the real one than the gap without."], "caution": "Some of these results are doubtful; see the notes after them.", "values": {"refractive_index_at_589_nm": null, "onset_of_direct_absorption_at_1_per_μm_eV": null}, "structure": {"cell": {"a": 6.117, "c": 20.677}, "sites": [["K", "2c", "1/3", "2/3", 0.25], ["K", "4e", 0, 0, 0.1349], ["K", "4f", "1/3", "2/3", 0.0517], ["Li", "2d", "1/3", "2/3", 0.75], ["Bi", "4f", "1/3", "2/3", 0.6218]], "relaxed_in": "r²SCAN+rVV10", "starting_structure": "a calculated one from the Alexandria database"}, "ground_state": {"method": "r²SCAN+rVV10", "program": "dft", "energy_above_hull_meV_per_atom": 23, "magnetic_order": "none"}, "notes_on_the_results": {"notes": ["Since the unshifted direct gap with the coupling is so narrow, none of the figures in these notes is given as a value.", "Every transition is moved up by 0.05 eV, which without the coupling would make the least direct gap 0.56 eV, as in HSE06. The coupling narrows r²SCAN's least direct gap by 0.41 eV, to 0.11 eV, which the shift makes 0.15 eV. The band gap is taken as 0.15 eV too, since the change in r²SCAN's would leave the one in HSE06 at 0.16 eV, above that direct gap.", "Averaged over polarisations, absorption reaches 1 per μm (10⁴ cm⁻¹) at 0.50 eV, which is 0.34 eV above the band gap of 0.15 eV, and 10 per μm at 1.56 eV. At 589 nm (2.10 eV) it is 27 per μm. Direct absorption that is under 1 per μm, but can still matter in a thick piece, begins at the least direct gap of 0.15 eV.", "The polarisations' onsets lie close together: their spread, from where one reaches 1 per μm to where all do, is 0.01 eV.", "Up to 7 eV, the mean ε₂, smoothed by 0.1 eV, has peaks of 8.7 at 2.4 eV and 1.6 at 6.6 eV.", "With the ions held, the mean permittivity is 8.38 in the static limit, for a long-wave index of 2.89 and a birefringence of 0.225. At 589 nm the mean refractive index is 2.90 (2.83 across c and 3.05 along c), with a birefringence of 0.220. That photon's energy lies above the direct gap, so the index there is the real part of a complex one, and can change fast with the wavelength. The mean index doesn't rise from 656 nm to 486, where it is 2.98 and 2.31, so it has no Abbe number.", "Sunlight (AM1.5G) offers 69.0 mA/cm² above the band gap of 0.15 eV, of which a film 500 nm thick on a mirror, with no reflection at its front, absorbs 65.5. With only the radiative loss of a perfect absorber with that gap, the film's efficiency would be 0.6%.", "Without the coupling, by the same functional and shift, absorption would reach 1 per μm at 0.84 eV, which is 0.31 eV above its band gap of 0.53 eV; at 589 nm the absorption would be 24 per μm and the index 3.40; the film's efficiency would be 13.3%.", "With the coupling the unshifted direct gap is under 0.15 eV. In this sum one k-point at so narrow a gap stands for its whole cell of the mesh, or is missed, so the absorption near the edge and the permittivity can be out several times over."], "on_the_method": {"known_error": "Our tests don't cover a spectrum that fails its checks."}}, "run_times": {"this_property": ["r²SCAN single point, 2 runs (16 atoms): 10 s (32 k-points) and 19 s (72 k-points) on 4 vCPUs (Intel Xeon).", "r²SCAN single point with band energies, 2 runs (16 atoms, 50 k-points): 16 s (bands at 44 k-points) and 17 s (bands at 18 k-points) on 16 vCPUs (Intel Xeon).", "HSE06 single point with band energies (16 atoms, 50 k-points, bands at 4 k-points): 44 s on 32 vCPUs (Intel Xeon).", "r²SCAN+SOC single point with band energies (16 atoms, 50 k-points, with a search for the band edges over many further k-points): 25 s on 16 vCPUs (Intel Xeon).", "r²SCAN+SOC ground state and band symmetries (16 atoms, 32 k-points): 2.9 min on 16 vCPUs (Intel Xeon).", "r²SCAN+SOC single point with independent-particle optics (16 atoms, 72 k-points, 1,944-point k-mesh for the optics, 378 bands): 21 min on 16 vCPUs (Intel Xeon).", "r²SCAN single point with independent-particle optics (16 atoms, 72 k-points, 1,944-point k-mesh for the optics, 189 bands): 2.3 min on 16 vCPUs (Intel Xeon).", "r²SCAN single point with independent-particle optics (16 atoms, 72 k-points, 189 bands, k·p interpolation between the k-points): 71 s on 4 vCPUs (Intel Xeon).", "Together these used 7.7 vCPU-hours."]}}